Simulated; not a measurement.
{"formula": "Tl2Se3", "space_group": "C2/c", "property": "electronic permittivity and Born charges", "method": {"name": "HSE06 perturbation theory, with the ions held, on the structure from r²SCAN+rVV10", "program": "dft", "known_error": "In our tests of HSE06 on 19 crystals without moments, the electronic permittivity was typically 2% from the measured one, and at worst 35% too low."}, "notes": ["The indices and the reflectance, at normal incidence, hold well below the gap and above the vibrations, and the polarisability is by Clausius and Mossotti's relation. A single permittivity is a mean over directions, and the single index and the reflectance follow from the mean electronic permittivity. The principal indices are listed lowest first, and the birefringence is their spread.", "Tensors have x along a and y in the plane of a and b, and a Born tensor is that of the atom at its site's listed position, with a row for each direction of the field. An element's sites are numbered in the structure's order.", "The values leave out spin–orbit coupling.", "The remaining notes are on the crystal's structure and ground state.", "Without spin–orbit coupling, a narrow gap in r²SCAN+rVV10 of a compound of Sb, Te, Hg or Tl can be too wide as well as too narrow."], "caution": "Some of these results are doubtful; see the notes after them.", "structure": {"cell": {"a": 12.503, "b": 6.338, "c": 7.442, "beta": 110.74}, "sites": [["Tl", "8f", 0.1104, 0.1724, 0.4719], ["Se", "4e", 0, 0.644, 0.25], ["Se", "8f", 0.1869, 0.3373, 0.0648]], "relaxed_in": "r²SCAN+rVV10", "starting_structure": "a calculated one from the Materials Project"}, "values": {"electronic_permittivity": 12.8, "refractive_index": 3.58, "principal_refractive_indices": [3.29, 3.29, 4.097], "birefringence": 0.807, "reflectance_below_the_gap": 0.317, "electronic_polarisability_Å3_per_formula_unit": 26.2, "electronic_permittivity_tensor": [[13.7, 0, 3.0], [0, 10.8, 0], [3.0, 0, 13.9]], "born_charges_e": [{"site": "Tl", "mean": 2.45, "tensor": [[2.14, -0.69, -0.16], [-0.6, 3.03, 0.16], [-0.36, 0, 2.18]]}, {"site": "Se1", "mean": -0.2, "tensor": [[-0.44, 0, 4.95], [0, -2.6, 0], [3.74, 0, 2.44]]}, {"site": "Se2", "mean": -2.35, "tensor": [[-1.93, -0.31, -2.31], [-0.5, -1.73, 0.24], [-1.51, 0.18, -3.4]]}]}, "ground_state": {"method": "r²SCAN+rVV10", "program": "dft", "energy_above_hull_meV_per_atom": 36, "magnetic_order": "none"}, "notes_on_the_results": {"notes": ["Where the gap without exact exchange is narrow or closed, as it is here, HSE06's electronic permittivity can be far off.", "The structure's stability wasn't tested in HSE06. In r²SCAN+rVV10 a vibration at Γ is imaginary, at 36i cm⁻¹.", "The remaining notes are on the crystal's structure and ground state.", "Learned potentials relaxed some other structures of this formula and put them higher, and DFT didn't calculate them, so one may still be lower."]}, "run_times": {"this_property": ["HSE06 single point (10 atoms, 30 k-points): 22 s on 16 vCPUs (Intel Xeon).", "HSE06 DFPT permittivity and Born charges with their ground state (10 atoms, 30 k-points, further k-points of its own for the field's response): 18 min on 32 vCPUs (Intel Xeon).", "Together these used 9.7 vCPU-hours."]}}